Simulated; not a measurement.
{"material": "amorphous Zn₅₀Ga₂₃Zr₁₆Al₁₁ oxide", "family": "amorphous oxide semiconductors", "design": {"base": "Zn", "second": "Al", "second_percent": 11, "third": "Ga", "third_percent": 23, "fourth": "Zr", "fourth_percent": 16}, "nominal_atomic_percent": {"Al": 4.72, "Ga": 9.87, "O": 57.08, "Zn": 21.46, "Zr": 6.87}, "method": "One cell of this glass, which learned potentials quenched from the melt and DFT then relaxed. One cell's values scatter about the glass's. Springs kept the hot anions from pairing. So fast a quench leaves more disorder than a real glass has, and the composition may really crystallise or unmix. VASP then calculated the cells in r²SCAN+rVV10 at one k-point, without spin. A cell counts as relaxed if no force is over 0.15 eV/Å. A learned potential proposes how the ions follow a strain or a field, and directions in which it slides are pinned. That can leave one cell's modulus a fifth too high. The moduli are Voigt's averages, an upper bound. Neighbours are counted within 1.32 times the cation's usual distance to its three nearest anions, and their means are over the cations. The mean bond length averages each kind of bond's median. The formation energy is from the elements' crystals and molecules, whose runs had their own cutoff and k-meshes, with no correction. The electrons' responses are plain r²SCAN's. The spectrum is of independent electrons on a finer mesh, with the empty bands raised by HSE06's shift. Tauc's line is fitted where α is 30,000 to 200,000 per cm, and no gap is given where it ends well below the cells' lowest transitions. The index is at 633 nm, from ε∞ in a finite field, with that spectrum's dispersion.", "check_against_measurements": {"summary": "Against measurements on dense films and bulk glasses of oxides and oxynitrides, this method's mean error, and its root-mean-square error in a change, were: density 1% low and 5% (45 cases); Young's modulus 18% low and 21% (29 cases); index 1% high and 3% (34 cases); dielectric constant κ 3% low and 37% (76 cases); Tauc gap 13% low and 23% (31 cases, and 1 with no value). Over amorphous materials of all sorts, they were 1% high and 2% for 50 bond lengths, and 1% high and 13% for 53 coordination numbers. No formation energy or thermal conductivity was compared.", "properties": {"density": {"bar": "met", "least_change_taken_as_resolved": "12%"}, "Young's modulus": {"bar": "missed, with an error in a change of 21% (23% among films), against a bar of 11% and 64% for predicting no change", "least_change_taken_as_resolved": "26%"}, "refractive index": {"bar": "missed, with an error in a change of 4.1% among films, against a bar of 3.5% and 19% for predicting no change", "least_change_taken_as_resolved": "7%"}, "dielectric constant κ": {"bar": "missed, with an error in a change of 37% (45% among films), against a bar of 15% and 90% for predicting no change", "least_change_taken_as_resolved": "57%"}, "mean bond length": {"bar": "missed, with an error in a change of 2.7% among films, against a bar of 2% and 22% for predicting no change", "least_change_taken_as_resolved": "4%"}, "mean coordination number": {"bar": "missed, with an error in a change of 13% (15% among films), against a bar of 10% and 69% for predicting no change", "least_change_taken_as_resolved": "17%"}}}, "atoms_in_the_cell": {"Al": 4, "Ga": 10, "O": 56, "Zn": 21, "Zr": 7}, "density_g_per_cm3": 5.2, "youngs_modulus_gpa": 109.529, "mean_coordination": 4.667, "mean_bond_length_angstrom": 1.974, "formation_energy_ev_per_atom": -2.277, "bulk_modulus_gpa": 113.141, "shear_modulus_gpa": 40.91, "failures": [], "structure_from_the_learned_potential": {"cubic_cell_side_angstrom": 10.606, "positions_angstrom": {"Al": [[7.655, 5.631, 5.249], [3.111, 9.303, 7.61], [10.417, 2.189, 5.571], [9.499, 9.163, 10.356]], "Ga": [[9.775, 1.526, 10.243], [5.033, 6.785, 8.302], [9.249, 3.864, 7.973], [6.785, 1.676, 8.522], [0.405, 7.91, 6.004], [1.535, 3.623, 9.512], [6.508, 9.371, 9.177], [3.437, 8.332, 10.519], [9.707, 0.215, 2.589], [7.03, 10.328, 3.507]], "O": [[2.313, 7.6, 1.38], [6.1, 6.267, 2.051], [5.429, 5.134, 7.756], [0.364, 2.686, 3.979], [9.346, 8.524, 6.6], [1.05, 5.333, 10.15], [1.648, 5.012, 4.89], [7.726, 9.154, 10.535], [3.548, 4.769, 2.175], [2.355, 8.408, 9.019], [10.266, 3.659, 6.502], [5.495, 1.788, 9.823], [6.228, 6.638, 4.981], [6.585, 9.41, 5.314], [4.087, 3.863, 4.707], [2.96, 1.688, 3.816], [6.945, 10.579, 7.843], [2.77, 0.387, 8.484], [10.436, 2.896, 9.191], [9.962, 7.733, 9.485], [7.967, 1.642, 10.129], [0.789, 4.689, 2.322], [6.758, 7.651, 8.402], [4.957, 1.237, 1.605], [6.034, 9.089, 2.58], [8.449, 5.659, 6.742], [2.996, 10.009, 0.887], [8.9, 1.298, 5.469], [0.791, 10.356, 3.471], [4.773, 9.542, 9.718], [4.379, 6.748, 10.062], [8.805, 6.861, 1.419], [6.067, 1.112, 4.415], [3.883, 6.769, 4.152], [7.581, 3.127, 7.782], [1.564, 9.247, 6.527], [8.764, 5.266, 9.158], [10.12, 9.32, 1.383], [8.77, 5.822, 3.923], [10.489, 1.423, 1.324], [6.1, 3.534, 2.654], [5.107, 2.071, 7.132], [0.503, 6.513, 7.218], [2.391, 3.745, 7.893], [6.803, 4.111, 5.026], [10.177, 10.518, 9.37], [3.886, 10.162, 6.157], [7.975, 1.154, 2.541], [0.533, 7.523, 4.166], [8.668, 3.83, 1.294], [6.207, 4.17, 0.061], [8.763, 9.541, 3.713], [3.425, 9.3, 3.801], [1.148, 1.236, 6.284], [2.552, 2.515, 10.521], [4.21, 7.884, 7.078]], "Zn": [[1.383, 9.507, 1.74], [4.42, 10.057, 2.269], [0.812, 0.12, 7.922], [9.643, 5.427, 0.289], [10.141, 3.104, 2.252], [1.305, 4.787, 6.727], [7.81, 5.271, 2.229], [2.035, 5.684, 1.212], [8.47, 10.011, 5.786], [9.505, 7.866, 2.943], [5.331, 3.812, 6.368], [4.902, 5.359, 0.731], [6.807, 4.56, 8.946], [4.824, 2.191, 3.423], [0.013, 5.493, 4.02], [2.36, 7.563, 3.383], [3.211, 2.06, 7.483], [7.058, 7.909, 1.39], [7.549, 2.395, 4.524], [1.122, 6.972, 9.023], [5.648, 0.421, 6.229]], "Zr": [[3.773, 0.988, 10.355], [5.196, 5.257, 3.676], [4.902, 8.28, 5.128], [6.711, 2.45, 0.994], [2.268, 3.684, 3.591], [2.231, 0.12, 4.809], [8.707, 7.115, 7.992]]}}, "structure_relaxed_by_dft": {"cubic_cell_side_angstrom": 10.584, "positions_angstrom": {"Al": [[7.647, 5.624, 5.247], [3.098, 9.298, 7.608], [10.401, 2.185, 5.556], [9.478, 9.149, 10.333]], "Ga": [[9.751, 1.538, 10.205], [5.01, 6.771, 8.296], [9.223, 3.903, 7.912], [6.752, 1.686, 8.483], [0.399, 7.891, 5.994], [1.536, 3.613, 9.483], [6.496, 9.368, 9.148], [3.427, 8.325, 10.51], [9.691, 0.21, 2.582], [7.02, 10.29, 3.507]], "O": [[2.301, 7.588, 1.394], [6.073, 6.247, 2.05], [5.414, 5.126, 7.731], [0.365, 2.677, 3.962], [9.315, 8.505, 6.597], [1.05, 5.323, 10.125], [1.676, 5.009, 4.867], [7.708, 9.141, 10.514], [3.541, 4.746, 2.171], [2.341, 8.402, 9.009], [10.266, 3.669, 6.455], [5.474, 1.788, 9.805], [6.221, 6.625, 4.987], [6.564, 9.379, 5.305], [4.09, 3.833, 4.694], [2.953, 1.678, 3.807], [6.956, 10.559, 7.8], [2.752, 0.397, 8.476], [10.41, 2.903, 9.141], [9.943, 7.715, 9.472], [7.94, 1.621, 10.099], [0.774, 4.683, 2.313], [6.736, 7.635, 8.388], [4.949, 1.238, 1.607], [6.023, 9.064, 2.557], [8.443, 5.633, 6.741], [2.994, 9.992, 0.898], [8.885, 1.301, 5.464], [0.79, 10.335, 3.46], [4.753, 9.535, 9.671], [4.366, 6.734, 10.06], [8.781, 6.832, 1.411], [6.062, 1.109, 4.404], [3.875, 6.74, 4.166], [7.561, 3.136, 7.751], [1.557, 9.238, 6.518], [8.744, 5.271, 9.149], [10.094, 9.291, 1.379], [8.751, 5.829, 3.913], [10.48, 1.414, 1.304], [6.111, 3.534, 2.648], [5.1, 2.059, 7.134], [0.5, 6.489, 7.206], [2.418, 3.743, 7.875], [6.802, 4.107, 5.009], [10.147, 10.496, 9.338], [3.873, 10.156, 6.155], [7.968, 1.175, 2.553], [0.519, 7.493, 4.159], [8.652, 3.805, 1.274], [6.202, 4.165, 0.063], [8.745, 9.513, 3.712], [3.417, 9.263, 3.806], [1.164, 1.252, 6.273], [2.54, 2.525, 10.528], [4.184, 7.875, 7.075]], "Zn": [[1.377, 9.479, 1.738], [4.411, 10.045, 2.285], [0.795, 0.122, 7.9], [9.64, 5.406, 0.294], [10.123, 3.089, 2.235], [1.341, 4.784, 6.706], [7.782, 5.242, 2.208], [2.022, 5.678, 1.213], [8.429, 10.008, 5.823], [9.457, 7.824, 2.96], [5.339, 3.789, 6.357], [4.87, 5.32, 0.732], [6.797, 4.563, 8.928], [4.818, 2.196, 3.424], [0.007, 5.45, 4.03], [2.344, 7.516, 3.398], [3.189, 2.041, 7.438], [7.041, 7.876, 1.374], [7.552, 2.396, 4.445], [1.127, 6.957, 9.004], [5.636, 0.425, 6.205]], "Zr": [[3.755, 0.992, 10.342], [5.199, 5.25, 3.68], [4.884, 8.257, 5.135], [6.699, 2.435, 0.982], [2.271, 3.666, 3.57], [2.225, 0.11, 4.8], [8.684, 7.106, 7.996]]}}, "run_times": ["melt and quench on the learned potential PET-MAD-S 1.6 (with VASP's single points, to correct its pressure), 6 runs (98 to 102 atoms): 2,229 to 4,253 s each on 16 vCPUs (AMD EPYC, Intel Xeon).", "r²SCAN+rVV10 relaxation in VASP, 6 runs (98 to 102 atoms): 462 to 1,704 s each on 16 vCPUs (AMD EPYC, Intel Xeon).", "r²SCAN response to a field in VASP, 4 runs (98 to 102 atoms): 1,896 to 3,205 s each on 16 vCPUs (AMD EPYC).", "r²SCAN+rVV10 force constants in VASP, 4 runs (98 to 102 atoms): 1,311 to 3,111 s each on 16 vCPUs (AMD EPYC).", "r²SCAN+rVV10 elastic constants in VASP, 6 runs (98 to 102 atoms): 2,142 to 3,179 s each on 16 vCPUs (AMD EPYC).", "HSE06 levels in VASP, 4 runs (98 to 102 atoms): 279 to 417 s each on 16 vCPUs (AMD EPYC, Intel Xeon).", "r²SCAN optical spectrum in VASP, 4 runs (98 to 102 atoms): 1,220 to 2,625 s each on 16 vCPUs (AMD EPYC, Intel Xeon)."]}